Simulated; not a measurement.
{"series": "Monolayers with Sn on the site of a cation", "what_changes": "the host", "about": "These values are gathered from the members' own records, and the series may have further members that aren't given here. A pair of members is compared in the methods that have both. The methods disagree on it if two put it in opposite orders, each by more than any stated margin, and it's otherwise too close to tell if one is within that margin. Signs are counted likewise. A percentage is null where the mean size is within the margin. Agreement between methods doesn't show that they're right.", "quantities": [{"quantity": "the neutral defect's formation energy, with every element from its own phase, in eV", "methods_and_checks": ["Plane-wave DFT, of single defects or pairs in free-standing monolayers, in cells of 72 to 252 sites at Γ, with no spin–orbit coupling. Each charge's lowest shape and spin was searched for, and charged cells are corrected to a lone defect. HSE06, r²SCAN+rVV10 and rev-vdW-DF2 are relaxed on their own lattices. The screened hybrid, whose exact exchange follows the sheet's screening, is a single point on HSE06's structure. X_Y is X on a site of Y, v a vacancy, ad an adatom and i an interstitial. The levels missed their lab check, by about 15% of the gap against 12 that were measured on substrates, and ordered those no better than chance. HSE06's type of doping was right in 24 of 26 cases. No formation energy was checked against a measurement."], "members": [{"member": "Sn_Mo in MoS₂", "HSE06": 5.69, "r²SCAN+rVV10": 5.26, "rev-vdW-DF2": 5.36}, {"member": "Sn_W in WS₂", "note": "At the charge 0, r²SCAN+rVV10 has another shape or spin than HSE06, and rev-vdW-DF2 starts from that.", "HSE06": 5.74, "r²SCAN+rVV10": 5.31, "rev-vdW-DF2": 5.38}, {"member": "Sn_W in WSe₂", "HSE06": 4.57, "r²SCAN+rVV10": 4.17, "rev-vdW-DF2": 4.19}, {"member": "Sn_Mo in MoSe₂", "HSE06": 4.67, "r²SCAN+rVV10": 4.31, "rev-vdW-DF2": 4.35}, {"member": "Sn_Mo in MoTe₂", "HSE06": 3.33, "r²SCAN+rVV10": 3.09, "rev-vdW-DF2": 3.1}, {"member": "Sn_B in h-BN", "note": "The defect bends or strains the whole cell, so its energies depend on the cell's size, and a substrate would change them.", "HSE06": 6.14, "r²SCAN+rVV10": 5.91, "rev-vdW-DF2": 5.78}, {"member": "Sn_In in InSe", "note": "In rev-vdW-DF2 a carrier spreads over the cell, unlike in HSE06.", "HSE06": 1.5, "r²SCAN+rVV10": 1.47, "rev-vdW-DF2": 1.0}, {"member": "Sn_Hf in HfS₂", "HSE06": 4.43, "r²SCAN+rVV10": 4.33, "rev-vdW-DF2": 4.12}, {"member": "Sn_Zr in ZrS₂", "HSE06": 4.48, "r²SCAN+rVV10": 4.37, "rev-vdW-DF2": 4.17}, {"member": "Sn_Hf in HfSe₂", "HSE06": 3.88, "r²SCAN+rVV10": 3.76, "rev-vdW-DF2": 3.49}, {"member": "Sn_Zr in ZrSe₂", "HSE06": 4.0, "r²SCAN+rVV10": 3.89, "rev-vdW-DF2": 3.61}, {"member": "Sn_Pt in PtSe₂", "note": "Its reservoir is a metal that HSE06 suits poorly. The defect overlaps its images, so this value depends on the cell's size. In r²SCAN+rVV10 it moves by +0.14 eV from Γ to the zone's boundary.", "HSE06": 0.0, "r²SCAN+rVV10": -0.41, "rev-vdW-DF2": -0.33}, {"member": "Sn_Pd in PdSe₂", "note": "Its reservoir is a metal that HSE06 suits poorly.", "HSE06": 1.08, "r²SCAN+rVV10": 0.6, "rev-vdW-DF2": 0.44}, {"member": "Sn_Ga in GaSe", "HSE06": 1.89, "r²SCAN+rVV10": 1.79, "rev-vdW-DF2": 1.52}, {"member": "Sn_Ga in GaS", "HSE06": 2.16, "r²SCAN+rVV10": 2.06, "rev-vdW-DF2": 1.82}, {"member": "Sn_Ga in GaTe", "HSE06": 1.51, "r²SCAN+rVV10": 1.41, "rev-vdW-DF2": 1.11}, {"member": "Sn_Si in MoSi₂N₄", "HSE06": 4.44, "r²SCAN+rVV10": 4.3, "rev-vdW-DF2": 4.22}, {"member": "Sn_Si in WSi₂N₄", "note": "At the charge 0, r²SCAN+rVV10 has another shape or spin than HSE06, and rev-vdW-DF2 starts from that.", "HSE06": 4.37, "r²SCAN+rVV10": 4.11, "rev-vdW-DF2": 3.68}, {"member": "Sn_Ge in GeS", "HSE06": -0.33, "r²SCAN+rVV10": -0.39, "rev-vdW-DF2": -0.33}, {"member": "Sn_Ge in GeSe", "HSE06": -0.38, "r²SCAN+rVV10": -0.43, "rev-vdW-DF2": -0.35}, {"member": "Sn_Mo in MoSSe", "HSE06": 5.1, "r²SCAN+rVV10": 4.72, "rev-vdW-DF2": 4.8}, {"member": "Sn_W in WSSe", "HSE06": 5.11, "r²SCAN+rVV10": 4.7, "rev-vdW-DF2": 4.75}, {"member": "Sn_W in WTe₂", "HSE06": 2.97, "r²SCAN+rVV10": 2.6, "rev-vdW-DF2": 2.58}, {"member": "Sn_Bi in BiOCl", "HSE06": 0.79, "r²SCAN+rVV10": 0.73, "rev-vdW-DF2": 0.78}], "agreement": {"margin": 0.1, "all methods": {"on_each_member's_sign": {"agree": 23, "disagree": 0, "too_close_to_tell": 1}, "on_each_pair's_order": {"agree": 255, "disagree": 3, "too_close_to_tell": 18}}, "r²SCAN+rVV10 against HSE06": {"on_each_member's_sign": {"agree": 23, "disagree": 0, "too_close_to_tell": 1}, "on_each_pair's_order": {"agree": 256, "disagree": 3, "too_close_to_tell": 17}, "mean_difference": -0.228, "mean_absolute_difference_as_percent_of_the_mean_size": 7.0, "mean_absolute_difference_in_changes_between_members_as_percent_of_their_mean_size": 7.5}, "rev-vdW-DF2 against HSE06": {"on_each_member's_sign": {"agree": 23, "disagree": 0, "too_close_to_tell": 1}, "on_each_pair's_order": {"agree": 259, "disagree": 1, "too_close_to_tell": 16}, "mean_difference": -0.329, "mean_absolute_difference_as_percent_of_the_mean_size": 10.1, "mean_absolute_difference_in_changes_between_members_as_percent_of_their_mean_size": 7.5}}}, {"quantity": "the (+1/0) level, in eV above the middle of each method's own gap", "methods_and_checks": ["Plane-wave DFT, of single defects or pairs in free-standing monolayers, in cells of 72 to 252 sites at Γ, with no spin–orbit coupling. Each charge's lowest shape and spin was searched for, and charged cells are corrected to a lone defect. HSE06, r²SCAN+rVV10 and rev-vdW-DF2 are relaxed on their own lattices. The screened hybrid, whose exact exchange follows the sheet's screening, is a single point on HSE06's structure. X_Y is X on a site of Y, v a vacancy, ad an adatom and i an interstitial. The levels missed their lab check, by about 15% of the gap against 12 that were measured on substrates, and ordered those no better than chance. HSE06's type of doping was right in 24 of 26 cases. No formation energy was checked against a measurement."], "members": [{"member": "Sn_Mo in MoS₂", "note": "HSE06's gap is 2.22 eV.", "HSE06": -0.72, "screened hybrid": -0.7, "r²SCAN+rVV10": -0.72, "rev-vdW-DF2": -0.78}, {"member": "Sn_W in WS₂", "note": "HSE06's gap is 2.36 eV. At the charge 0, r²SCAN+rVV10 has another shape or spin than HSE06, and rev-vdW-DF2 starts from that.", "HSE06": -0.87, "screened hybrid": -0.85, "r²SCAN+rVV10": -0.84, "rev-vdW-DF2": -0.88}, {"member": "Sn_W in WSe₂", "note": "HSE06's gap is 2.08 eV.", "HSE06": -0.76, "screened hybrid": -0.73, "r²SCAN+rVV10": -0.72, "rev-vdW-DF2": -0.78}, {"member": "Sn_Mo in MoSe₂", "note": "HSE06's gap is 1.98 eV.", "HSE06": -0.64, "screened hybrid": -0.61, "r²SCAN+rVV10": -0.62, "rev-vdW-DF2": -0.69}, {"member": "Sn_Mo in MoTe₂", "note": "HSE06's gap is 1.57 eV.", "HSE06": -0.52, "screened hybrid": -0.46, "r²SCAN+rVV10": -0.48, "rev-vdW-DF2": -0.54}, {"member": "Sn_B in h-BN", "note": "HSE06's gap is 5.67 eV.", "HSE06": -3.19, "screened hybrid": -3.14}, {"member": "Sn_In in InSe", "note": "HSE06's gap is 2.27 eV. In rev-vdW-DF2 a carrier spreads over the cell, unlike in HSE06.", "HSE06": 0.59, "screened hybrid": 0.57, "r²SCAN+rVV10": 0.44, "rev-vdW-DF2": 0.32}, {"member": "Sn_Hf in HfS₂", "note": "No such level was found in or near the gap."}, {"member": "Sn_Zr in ZrS₂", "note": "No such level was found in or near the gap."}, {"member": "Sn_Hf in HfSe₂", "note": "No such level was found in or near the gap."}, {"member": "Sn_Zr in ZrSe₂", "note": "No such level was found in or near the gap."}, {"member": "Sn_Pt in PtSe₂", "note": "No such level was found in or near the gap."}, {"member": "Sn_Pd in PdSe₂", "note": "HSE06's gap is 2.21 eV.", "HSE06": -1.45, "screened hybrid": -1.4}, {"member": "Sn_Ga in GaSe", "note": "HSE06's gap is 2.85 eV.", "HSE06": 0.42, "screened hybrid": 0.39, "r²SCAN+rVV10": 0.25, "rev-vdW-DF2": 0.33}, {"member": "Sn_Ga in GaS", "note": "HSE06's gap is 3.24 eV.", "HSE06": 0.49, "screened hybrid": 0.47, "r²SCAN+rVV10": 0.34, "rev-vdW-DF2": 0.27}, {"member": "Sn_Ga in GaTe", "note": "HSE06's gap is 2.17 eV.", "HSE06": 0.32, "screened hybrid": 0.3, "r²SCAN+rVV10": 0.23, "rev-vdW-DF2": 0.12}, {"member": "Sn_Si in MoSi₂N₄", "note": "No such level was found in or near the gap."}, {"member": "Sn_Si in WSi₂N₄", "note": "No such level was found in or near the gap."}, {"member": "Sn_Ge in GeS", "note": "No such level was found in or near the gap."}, {"member": "Sn_Ge in GeSe", "note": "No such level was found in or near the gap."}, {"member": "Sn_Mo in MoSSe", "note": "HSE06's gap is 2.10 eV.", "HSE06": -0.65, "screened hybrid": -0.62, "r²SCAN+rVV10": -0.63, "rev-vdW-DF2": -0.69}, {"member": "Sn_W in WSSe", "note": "HSE06's gap is 2.24 eV.", "HSE06": -0.78, "screened hybrid": -0.76, "r²SCAN+rVV10": -0.75, "rev-vdW-DF2": -0.79}, {"member": "Sn_W in WTe₂", "note": "HSE06's gap is 1.53 eV. At the charge +1, r²SCAN+rVV10 has another shape or spin than HSE06, and rev-vdW-DF2 starts from that.", "HSE06": -0.54, "screened hybrid": -0.51, "r²SCAN+rVV10": -0.52, "rev-vdW-DF2": -0.56}, {"member": "Sn_Bi in BiOCl", "note": "HSE06's gap is 3.77 eV. In HSE06 the charge 0 is never the lowest (negative U).", "HSE06": 0.6, "screened hybrid": 0.56, "r²SCAN+rVV10": 0.31, "rev-vdW-DF2": 0.23}], "agreement": {"margin": 0.1, "all methods": {"on_each_member's_sign": {"agree": 15, "disagree": 0}, "on_each_pair's_order": {"agree": 82, "disagree": 0, "too_close_to_tell": 23}}, "screened hybrid against HSE06": {"on_each_member's_sign": {"agree": 15, "disagree": 0}, "on_each_pair's_order": {"agree": 91, "disagree": 0, "too_close_to_tell": 14}, "mean_difference": 0.014, "mean_absolute_difference_as_percent_of_the_mean_size": 3.7, "mean_absolute_difference_in_changes_between_members_as_percent_of_their_mean_size": 3.5}, "r²SCAN+rVV10 against HSE06": {"on_each_member's_sign": {"agree": 13, "disagree": 0}, "on_each_pair's_order": {"agree": 60, "disagree": 0, "too_close_to_tell": 18}, "mean_difference": -0.05, "mean_absolute_difference_as_percent_of_the_mean_size": 13.3, "mean_absolute_difference_in_changes_between_members_as_percent_of_their_mean_size": 17.3}, "rev-vdW-DF2 against HSE06": {"on_each_member's_sign": {"agree": 13, "disagree": 0}, "on_each_pair's_order": {"agree": 56, "disagree": 0, "too_close_to_tell": 22}, "mean_difference": -0.106, "mean_absolute_difference_as_percent_of_the_mean_size": 17.5, "mean_absolute_difference_in_changes_between_members_as_percent_of_their_mean_size": 19.0}}}, {"quantity": "the (0/-1) level, in eV above the middle of each method's own gap", "methods_and_checks": ["Plane-wave DFT, of single defects or pairs in free-standing monolayers, in cells of 72 to 252 sites at Γ, with no spin–orbit coupling. Each charge's lowest shape and spin was searched for, and charged cells are corrected to a lone defect. HSE06, r²SCAN+rVV10 and rev-vdW-DF2 are relaxed on their own lattices. The screened hybrid, whose exact exchange follows the sheet's screening, is a single point on HSE06's structure. X_Y is X on a site of Y, v a vacancy, ad an adatom and i an interstitial. The levels missed their lab check, by about 15% of the gap against 12 that were measured on substrates, and ordered those no better than chance. HSE06's type of doping was right in 24 of 26 cases. No formation energy was checked against a measurement."], "members": [{"member": "Sn_Mo in MoS₂", "note": "HSE06's gap is 2.22 eV.", "HSE06": 0.14, "screened hybrid": 0.17, "r²SCAN+rVV10": 0.14, "rev-vdW-DF2": 0.08}, {"member": "Sn_W in WS₂", "note": "HSE06's gap is 2.36 eV. At the charge 0, r²SCAN+rVV10 has another shape or spin than HSE06, and rev-vdW-DF2 starts from that.", "HSE06": 0.07, "screened hybrid": 0.09, "r²SCAN+rVV10": 0.09, "rev-vdW-DF2": 0.02}, {"member": "Sn_W in WSe₂", "note": "HSE06's gap is 2.08 eV.", "HSE06": 0.05, "screened hybrid": 0.07, "r²SCAN+rVV10": 0.07, "rev-vdW-DF2": 0.01}, {"member": "Sn_Mo in MoSe₂", "note": "HSE06's gap is 1.98 eV.", "HSE06": 0.1, "screened hybrid": 0.13, "r²SCAN+rVV10": 0.11, "rev-vdW-DF2": 0.03}, {"member": "Sn_Mo in MoTe₂", "note": "HSE06's gap is 1.57 eV.", "HSE06": -0.01, "screened hybrid": 0.06, "r²SCAN+rVV10": 0.05, "rev-vdW-DF2": 0.05}, {"member": "Sn_B in h-BN", "note": "HSE06's gap is 5.67 eV.", "HSE06": -0.28, "screened hybrid": -0.06, "r²SCAN+rVV10": -0.59, "rev-vdW-DF2": -0.49}, {"member": "Sn_In in InSe", "note": "HSE06's gap is 2.27 eV. In rev-vdW-DF2 a carrier spreads over the cell, unlike in HSE06.", "HSE06": 1.0, "screened hybrid": 1.05, "r²SCAN+rVV10": 0.92, "rev-vdW-DF2": 0.98}, {"member": "Sn_Hf in HfS₂", "note": "HSE06's gap is 2.18 eV.", "HSE06": 0.8, "screened hybrid": 0.78, "r²SCAN+rVV10": 0.67, "rev-vdW-DF2": 0.45}, {"member": "Sn_Zr in ZrS₂", "note": "HSE06's gap is 2.05 eV.", "HSE06": 0.75, "screened hybrid": 0.73, "r²SCAN+rVV10": 0.62, "rev-vdW-DF2": 0.42}, {"member": "Sn_Hf in HfSe₂", "note": "HSE06's gap is 1.36 eV.", "HSE06": 0.34, "screened hybrid": 0.32, "r²SCAN+rVV10": 0.27, "rev-vdW-DF2": 0.09}, {"member": "Sn_Zr in ZrSe₂", "note": "HSE06's gap is 1.21 eV.", "HSE06": 0.31, "screened hybrid": 0.29, "r²SCAN+rVV10": 0.24, "rev-vdW-DF2": 0.06}, {"member": "Sn_Pt in PtSe₂", "note": "HSE06's gap is 1.98 eV.", "HSE06": 1.26, "screened hybrid": 1.22, "r²SCAN+rVV10": 1.11}, {"member": "Sn_Pd in PdSe₂", "note": "HSE06's gap is 2.21 eV. At the charge -1, r²SCAN+rVV10 has another shape or spin than HSE06, and rev-vdW-DF2 starts from that.", "HSE06": 1.39, "screened hybrid": 1.3, "r²SCAN+rVV10": 1.19, "rev-vdW-DF2": 1.07}, {"member": "Sn_Ga in GaSe", "note": "HSE06's gap is 2.85 eV.", "HSE06": 0.88, "screened hybrid": 0.93, "r²SCAN+rVV10": 0.78, "rev-vdW-DF2": 0.79}, {"member": "Sn_Ga in GaS", "note": "HSE06's gap is 3.24 eV. At the charge -1, r²SCAN+rVV10 has another shape or spin than HSE06, and rev-vdW-DF2 starts from that.", "HSE06": 1.03, "screened hybrid": 1.1, "r²SCAN+rVV10": 0.98, "rev-vdW-DF2": 0.8}, {"member": "Sn_Ga in GaTe", "note": "HSE06's gap is 2.17 eV.", "HSE06": 0.73, "screened hybrid": 0.78, "r²SCAN+rVV10": 0.72, "rev-vdW-DF2": 0.65}, {"member": "Sn_Si in MoSi₂N₄", "note": "HSE06's gap is 2.28 eV.", "HSE06": 0.1, "screened hybrid": -0.08, "r²SCAN+rVV10": -0.23, "rev-vdW-DF2": -0.52}, {"member": "Sn_Si in WSi₂N₄", "note": "HSE06's gap is 2.64 eV. At the charge 0, r²SCAN+rVV10 has another shape or spin than HSE06, and rev-vdW-DF2 starts from that.", "HSE06": -0.41, "screened hybrid": -0.52, "r²SCAN+rVV10": -0.57, "rev-vdW-DF2": -0.46}, {"member": "Sn_Ge in GeS", "note": "HSE06's gap is 2.46 eV. In HSE06 and the screened hybrid the perfect sheet's own level for trapped electrons is deeper than this one or within 0.2 eV of it, so in this step the defect holds them little better, if at all.", "HSE06": 1.47, "screened hybrid": 1.48}, {"member": "Sn_Ge in GeSe", "note": "No such level was found in or near the gap."}, {"member": "Sn_Mo in MoSSe", "note": "HSE06's gap is 2.10 eV.", "HSE06": 0.14, "screened hybrid": 0.17, "r²SCAN+rVV10": 0.14, "rev-vdW-DF2": 0.06}, {"member": "Sn_W in WSSe", "note": "HSE06's gap is 2.24 eV.", "HSE06": 0.08, "screened hybrid": 0.1, "r²SCAN+rVV10": 0.1, "rev-vdW-DF2": 0.03}, {"member": "Sn_W in WTe₂", "note": "HSE06's gap is 1.53 eV.", "HSE06": 0.05, "screened hybrid": 0.08, "r²SCAN+rVV10": 0.08, "rev-vdW-DF2": 0.09}, {"member": "Sn_Bi in BiOCl", "note": "HSE06's gap is 3.77 eV. In HSE06 the charge 0 is never the lowest (negative U).", "HSE06": -0.02, "screened hybrid": 0.09, "r²SCAN+rVV10": -0.01, "rev-vdW-DF2": -0.15}], "agreement": {"margin": 0.1, "all methods": {"on_each_member's_sign": {"agree": 10, "disagree": 0, "too_close_to_tell": 13}, "on_each_pair's_order": {"agree": 178, "disagree": 2, "too_close_to_tell": 73}}, "screened hybrid against HSE06": {"on_each_member's_sign": {"agree": 14, "disagree": 0, "too_close_to_tell": 9}, "on_each_pair's_order": {"agree": 201, "disagree": 2, "too_close_to_tell": 50}, "mean_difference": 0.0135, "mean_absolute_difference_as_percent_of_the_mean_size": 11.5, "mean_absolute_difference_in_changes_between_members_as_percent_of_their_mean_size": 13.5}, "r²SCAN+rVV10 against HSE06": {"on_each_member's_sign": {"agree": 14, "disagree": 0, "too_close_to_tell": 8}, "on_each_pair's_order": {"agree": 178, "disagree": 2, "too_close_to_tell": 51}, "mean_difference": -0.0736, "mean_absolute_difference_as_percent_of_the_mean_size": 19.7, "mean_absolute_difference_in_changes_between_members_as_percent_of_their_mean_size": 20.8}, "rev-vdW-DF2 against HSE06": {"on_each_member's_sign": {"agree": 9, "disagree": 0, "too_close_to_tell": 12}, "on_each_pair's_order": {"agree": 141, "disagree": 2, "too_close_to_tell": 67}, "mean_difference": -0.151, "mean_absolute_difference_as_percent_of_the_mean_size": 38.9, "mean_absolute_difference_in_changes_between_members_as_percent_of_their_mean_size": 32.6}}}]}